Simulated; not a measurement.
{"formula": "Y5NiRh4", "space_group": "P4/mmm", "property": "relaxed structure and formation energy", "method": {"name": "r²SCAN", "program": "dft", "known_error": "On alloys and other crystals with few anions or none in our tests, it missed measured formation enthalpies by 0.05 eV per atom and volumes by 1.5% on average. Its competing phases and elements may have used any of our builds. Put on one zero, their energies agreed within 0.13 meV per atom in nine of ten, but about one magnetic run in fifty ended in another state."}, "notes": ["A learned potential took the relaxation's first steps, and DFT finished it. No distortion of lower symmetry was looked for, except any that an order of spins or orbitals brings, so the crystal may be unstable against one.", "The hull is built from a list of measured and predicted phases of these elements, in the same method. Most of those were relaxed by a learned potential and then loosely by DFT, which in a few left the potential's cell as it was.", "In our tests the cohesive energies of 22 transition metals missed by 0.4 eV per atom on average, and a compound carries its elements' errors in proportion.", "The states at the Fermi level are averaged over about 0.1 eV.", "A label such as Y1 counts that element's sites, in the structure's order.", "The formation energy is relative to hcp Y (ferromagnetic in r²SCAN, unlike the real metal; the moments lower that metal by about 40 meV per Y atom), ferromagnetic fcc Ni and fcc Rh.", "Our list of phases has no other structure of this formula, so none was compared."], "values": {"formation_energy_eV_per_atom": -0.76, "energy_above_hull_meV_per_atom": 14, "cohesive_energy_eV_per_atom": 5.46, "band_gap_eV": 0.0, "states_at_fermi_level_per_eV_per_atom": 0.49, "unenhanced_sommerfeld_coefficient_mJ_per_K2_per_mol_of_atoms": 1.16, "density_g_per_cm3": 7.68, "volume_Å3_per_atom": 19.78, "magnetic_order": "none", "dimensions_of_bonding": 3, "is_polar": false, "nearest_neighbours_Å": {"Y–Ni": 2.93, "Y–Rh": 2.95}, "neighbours": {"Y1": "8 Rh at 2.96 Å and 6 Y (4 at 3.39 and 2 at 3.46 Å)", "Y2": "8 Rh at 2.96 Å and 6 Y (4 at 3.39, 1 at 3.45 and 1 at 3.46 Å)", "Y3": "4 Ni at 2.93 Å, 4 Rh at 2.95 Å and 6 Y (1 at 3.37, 4 at 3.39 and 1 at 3.45 Å)", "Ni": "8 Y at 2.93 Å, 4 Ni at 3.39 Å and 2 Rh at 3.40 Å", "Rh1": "8 Y at 2.96 Å and 6 Rh (4 at 3.39 and 2 at 3.46 Å)", "Rh2": "8 Y (4 at 2.95 and 4 at 2.96 Å), 5 Rh (4 at 3.39 and 1 at 3.46 Å) and 1 Ni at 3.40 Å"}, "lowest_mixture_of_other_formulas": [{"formula": "YRh", "space_group": "Pm-3m", "share_of_atoms": 0.8, "formation_energy_eV_per_atom": -0.874, "structure_is_from": "the Materials Project"}, {"formula": "YNi", "space_group": "Pnma", "share_of_atoms": 0.2, "formation_energy_eV_per_atom": -0.374, "structure_is_from": "the Materials Project"}], "energy_above_that_mixture_meV_per_atom": 14}, "structure": {"cell": {"a": 3.394, "c": 17.178}, "sites": [["Y", "1a", 0, 0, 0], ["Y", "2g", 0, 0, 0.2013], ["Y", "2g", 0, 0, 0.4019], ["Ni", "1d", 0.5, 0.5, 0.5], ["Rh", "2h", 0.5, 0.5, 0.1008], ["Rh", "2h", 0.5, 0.5, 0.3019]], "relaxed_in": "r²SCAN", "before_relaxation": {"source": "a calculated one from the Alexandria database", "space_group": "P4/mmm", "cell": {"a": 3.407, "c": 17.442}, "sites": [["Y", "1a", 0, 0, 0], ["Y", "2g", 0, 0, 0.2011], ["Y", "2g", 0, 0, 0.4012], ["Ni", "1d", 0.5, 0.5, 0.5], ["Rh", "2h", 0.5, 0.5, 0.1007], ["Rh", "2h", 0.5, 0.5, 0.3021]]}}, "notes_on_the_results": {"notes": ["The relaxed crystal is itself among the listed phases, one from Alexandria.", "No lower state came from starting with parallel or opposed spins. The first, coarse run had moments, which died in the relaxation."]}, "run_times": {"relaxation_and_ground_state": ["The learned potential PET-OMat, first guess at the structure, which DFT may not use (10 atoms): 9 s on 4 vCPUs (Intel Xeon).", "r²SCAN single point, 10 runs: from 11 s (10 atoms, 162 k-points, light settings) to 38 s (20 atoms, 81 k-points, spin-polarised, light settings) on 4 vCPUs (AMD EPYC), summing to 3.2 min.", "r²SCAN single point, 3 runs (20 atoms, spin-polarised, light settings): from 12 s (98 k-points) to 25 s (100 k-points) on 16 vCPUs (AMD EPYC), summing to 50 s.", "r²SCAN relaxation, 2 runs (10 atoms, 256 k-points, spin-polarised, 4 steps): 18 to 21 s each on 16 vCPUs (AMD EPYC).", "r²SCAN single point with band energies (10 atoms, 256 k-points, bands at 126 k-points): 9 s on 16 vCPUs (AMD EPYC).", "Together these used 39 vCPU-minutes."]}}